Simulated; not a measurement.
{"title": "On fluorinated bixbyite Y₂O₃(111), with 3.1 F per nm², one Y atom takes 1 NMe₂ in exchange for the surface's halide", "sort": "ligand exchange", "process": "A model of a step in thermal atomic layer etching. Materials and reagents are varied systematically, so this pair needn't be a known or workable etch.", "surface": "fluorinated bixbyite Y₂O₃(111), with 3.1 F per nm². The reacting atom is one of the top Y atoms, chosen for its bonds to F. It starts with 3 O and 3 F as neighbours, of which no F is terminal.", "notation": "Each energy is that of its equation's right side less the left, so it's negative where energy is released. What isn't in square brackets is a gas. NMe₂ is dimethylamide.", "series": [{"series": "On fluorides and fluorinated surfaces, a metal atom takes 1 NMe₂ in exchange for the surface's halide", "what_changes": "the surface", "here": "fluorinated bixbyite Y₂O₃(111), with 3.1 F per nm²"}, {"series": "On fluorinated bixbyite Y₂O₃(111), with 3.1 F per nm², one Y atom takes 1 of an anionic ligand in exchange for the surface's halide", "what_changes": "the ligand", "here": "NMe₂"}, {"series": "On fluorinated bixbyite Y₂O₃(111), with 3.1 F per nm², one Y atom takes one NMe₂ after another", "what_changes": "their number", "here": 1}], "method": {"slab": "The slab was cut from the bulk crystal, with 3 trilayers, of which the lowest is held. Some of the top layer's O were each exchanged for two F, at places that were sought with the learned potential PET-MAD and ranked in r²SCAN+rVV10. Its back has the same ending, which is held too. For this record DFT relaxed all but the 43 held atoms of the slab's 126 (Y₄₈O₆₆F₁₂), in a periodic cell of 14.97 by 14.97 Å at 120° (1.94 nm²) that is 27.5 Å high.", "dft": "Plane-wave PAW DFT in our DFT code, with a cutoff of 570 eV (around which the plane waves fade out), the Γ point alone, Gaussian smearing of 0.02 eV and a dipole correction. Each gas is one molecule in a box, at the same cutoff. Structures were converged on r²SCAN+rVV10's own forces, to 0.03 eV/Å unless a doubt says otherwise, by our optimiser, in which a learned potential only chooses the next point. Each energy is then a single point with a search for lower electronic states, magnetic ones included. The values in HSE06-D3(BJ), rev-vdW-DF2, RPBE and ωB97M-V are such single points on r²SCAN+rVV10's structures, and not those methods' own minima or saddles. RPBE has no dispersion term, so can put a state that dispersion binds, as it does a large adsorbed molecule, far too high.", "search": "Each changed surface was searched with the potential PET-MAD-S 1.6, learned from r²SCAN without spin, with D3(BJ) added, in 144 to 528 relaxations from random starts, short hot dynamics, ligands placed anew and hops of anions. Only forms in which every ligand is whole and bonded to the reacting atom, and no other metal atom has moved by over 1.6 Å, were counted. Those counts include a deeper search, from new starts and with more moves of anions, for the surface without its Y atom and 3 F. The vacancy was also searched without the limit on moves, which found nothing over 0.1 eV below the given form. More starts were then made from these states' forms and their relatives' (with other ligands, or more or fewer, on this slab or a like one), and most were first relaxed and ranked with a second learned potential. Such a start led DFT to the given form of [the surface without its Y atom and 3 F]. This record's counts and times leave out that ranking, and the starts that weren't kept. Molecules' shapes and spins were searched with the learned potential OrbMol-v2. DFT relaxed the lowest one or few of each, and its own lowest is given. A lower form may exist."}, "known_errors": ["This sort missed our check against the temperatures at which chlorosilanes and TiCl₄ begin to etch fluoride powders, which tests only an order. Over 17 cases, the energy of an atom's whole removal from one flat face in r²SCAN+rVV10 put 28 of 38 like pairs (74%) in the measured order, where the mark was 75% and chance gives 50%. Those cases rest on seven slabs, and no other ligand or sort of surface was tested.", "A search with twice the effort and another seed led DFT to a form of one of the changed surfaces over 0.1 eV lower in 11 of 46 repeated cases (by up to 1.33 eV). Those repeats were made without any deeper search. On halides, slabs with 1.5 to 2.1 times the atoms changed 12 cases' energies by 0.076 eV on average (2.1% of their mean size), and by at most 0.22. VASP, on the same structures and where it found the same total moments, changed 26 cases' energies by 0.035 eV on average (1.3% of their mean size), and by at most 0.18. A finer k-mesh changed 24 cases' energies by 0.007 eV on average (0.2% of their mean size), and by at most 0.08.", "With two or more ligands on the atom, one search alone can miss a far lower form. ", "Molecules and crystals passed our check of the changes between like cases, against measured or tabulated enthalpies, which include the vibrations that these energies lack. r²SCAN+rVV10's mean errors, with their shares of the enthalpies' mean size, were 0.17 eV (5%) for 19 sublimations of halides, 0.10 eV (9%) for 13 gaseous dimers and adducts, 0.31 eV (33%) for 9 gas reactions that each exchange two to four F for Cl (half of it from InF₃ alone) and 0.33 eV (35%) for 4 reactions that form gaseous acetylacetonates. In the first two groups its values mostly lie above the enthalpies. On r²SCAN+rVV10's structures the four shares were 4, 8, 50 and 52% in HSE06-D3(BJ); 11, 10, 39 and 46% in rev-vdW-DF2; 43, 42, 41 and 53% in RPBE; 4, 5, 35 and 24% in ωB97M-V.", "Energies are electronic ones, extrapolated to no smearing, with no zero-point, thermal or entropy terms and no spin–orbit coupling. They hold for this slab and coverage, and the slab's size wasn't varied for this case.", "These are differences between minima. No barrier was calculated, nor any decomposition of the ligands, and each gas is the one written molecule, though some would condense or form larger ones."], "values": [{"quantity": "energy to take up the last ligand from its acid", "definition": "[the starting surface] + HNMe₂ → [the surface with 1 NMe₂ on its Y atom and 1 F fewer] + HF", "eV": {"r²SCAN+rVV10": 2.02, "HSE06-D3(BJ)": 1.88, "rev-vdW-DF2": 2.01, "RPBE": 2.6, "ωB97M-V": 1.99}, "agreement": "The 4 methods with dispersion agree on the sign, and span 0.14 eV, or 7% of r²SCAN+rVV10's value. RPBE, without dispersion, has the same sign as r²SCAN+rVV10."}, {"quantity": "energy for the atom to leave with its ligands", "definition": "[the surface with 1 NMe₂ on its Y atom and 1 F fewer] → [the surface without its Y atom and 3 F] + YF₂(NMe₂)", "eV": {"r²SCAN+rVV10": 7.93, "HSE06-D3(BJ)": 7.75, "rev-vdW-DF2": 6.99, "RPBE": 4.64, "ωB97M-V": 8.27}, "agreement": "The 4 methods with dispersion agree on the sign, and span 1.28 eV, or 16% of r²SCAN+rVV10's value. RPBE, without dispersion, has the same sign as r²SCAN+rVV10."}, {"quantity": "energy for the atom to leave as its plain halide", "definition": "[the starting surface] → [the surface without its Y atom and 3 F] + YF₃", "eV": {"r²SCAN+rVV10": 8.57, "HSE06-D3(BJ)": 8.31, "rev-vdW-DF2": 7.67, "RPBE": 5.84, "ωB97M-V": 8.84}, "agreement": "The 4 methods with dispersion agree on the sign, and span 1.17 eV, or 14% of r²SCAN+rVV10's value. RPBE, without dispersion, has the same sign as r²SCAN+rVV10."}, {"quantity": "energy of the whole removal from this site", "definition": "[the starting surface] + HNMe₂ → [the surface without its Y atom and 3 F] + YF₂(NMe₂) + HF", "eV": {"r²SCAN+rVV10": 9.95, "HSE06-D3(BJ)": 9.63, "rev-vdW-DF2": 9.0, "RPBE": 7.24, "ωB97M-V": 10.25}, "agreement": "The 4 methods with dispersion agree on the sign, and span 1.25 eV, or 13% of r²SCAN+rVV10's value. RPBE, without dispersion, has the same sign as r²SCAN+rVV10."}, {"quantity": "energy to take up the last ligand from another reagent", "definition": "[the starting surface] + Ga(NMe₂)₃ → [the surface with 1 NMe₂ on its Y atom and 1 F fewer] + GaF(NMe₂)₂", "eV": {"r²SCAN+rVV10": 1.29, "HSE06-D3(BJ)": 1.2, "rev-vdW-DF2": 1.32, "RPBE": 1.69, "ωB97M-V": 1.29}, "agreement": "The 4 methods with dispersion agree on the sign, and span 0.12 eV, or 9% of r²SCAN+rVV10's value. RPBE, without dispersion, has the same sign as r²SCAN+rVV10."}, {"quantity": "energy of the whole removal from this site by that reagent", "definition": "[the starting surface] + Ga(NMe₂)₃ → [the surface without its Y atom and 3 F] + YF₂(NMe₂) + GaF(NMe₂)₂", "eV": {"r²SCAN+rVV10": 9.22, "HSE06-D3(BJ)": 8.95, "rev-vdW-DF2": 8.31, "RPBE": 6.32, "ωB97M-V": 9.56}, "agreement": "The 4 methods with dispersion agree on the sign, and span 1.25 eV, or 14% of r²SCAN+rVV10's value. RPBE, without dispersion, has the same sign as r²SCAN+rVV10."}], "states": {"about": "All of these are r²SCAN+rVV10's, unless a key names another method. An atom's number is its place in the cell, and a bonded neighbour is any atom within about 1.3 times the sum of the covalent radii. A slab's gap and edges are those of the whole thin slab at its k-points, surface states and underside included, so they aren't the material's own. Where a molecule has no bound empty level, its LUMO is a state of its box. The dipole is the whole cell's, and is positive where its positive end is on top. Numbers differ from state to state. Positions are those of the reacting atom, its ligands and their bonded neighbours, or of the atoms around a vacancy, with the vacuum along +z.", "each": [{"state": "the starting surface", "formula": "Y₄₈O₆₆F₁₂", "bonded_neighbours_Å": {"Y102": "O86 2.19, O85 2.19, O84 2.19, F121 2.33, F123 2.33, F122 2.33"}, "bonds_that_tie_it_to_the_surface_Å": {"Y102": [2.19, 2.19, 2.19, 2.33, 2.33, 2.33]}, "bader_charges_e": {"Y102": 2.26}, "gap_eV": {"r²SCAN+rVV10": 4.25, "HSE06-D3(BJ)": 5.17}, "band_edges_from_the_vacuum_eV": {"r²SCAN+rVV10": {"highest_filled": -6.06, "lowest_empty": -1.8}, "HSE06-D3(BJ)": {"highest_filled": -6.75, "lowest_empty": -1.59}}, "dipole_e_Å": 0.07, "positions_Å": "O84 9.13 14.06 12.33; O85 7.61 10.98 12.33; O86 5.71 13.84 12.33; Y102 7.48 12.96 13.26; F121 7.43 14.99 14.40; F122 9.27 11.99 14.40; F123 5.75 11.90 14.40"}, {"state": "the surface with 1 NMe₂ on its Y atom and 1 F fewer", "formula": "Y₄₈C₂H₆NO₆₆F₁₁", "other_starts_relaxed_by_dft_lie_higher_by_eV": [0.0, 0.01], "bonded_neighbours_Å": {"Y102": "O86 2.18, O85 2.18, O84 2.21, F122 2.37, F121 2.38, H132 2.38, N126 2.54, C128 2.84"}, "bonds_that_tie_it_to_the_surface_Å": {"Y102": [2.18, 2.18, 2.21, 2.37, 2.38]}, "ligands'_bonds_to_metal_atoms_Å": ["NMe₂: N126–Y99 2.74, N126–Y102 2.54, N126–Y109 2.61, C127–Y99 2.85, C128–Y102 2.84"], "rise_from_its_starting_place_Å": 0.03, "bader_charges_e": {"Y102": 2.22, "N126": -1.3, "sum over the ligands": -0.76}, "gap_eV": {"r²SCAN+rVV10": 3.74, "HSE06-D3(BJ)": 4.59}, "band_edges_from_the_vacuum_eV": {"r²SCAN+rVV10": {"highest_filled": -5.39, "lowest_empty": -1.66}, "HSE06-D3(BJ)": {"highest_filled": -6.03, "lowest_empty": -1.44}}, "dipole_e_Å": 0.22, "positions_Å": "O84 9.11 14.03 12.34; O85 7.59 10.98 12.34; O86 5.69 13.82 12.34; Y99 5.64 9.84 13.21; Y102 7.44 12.94 13.29; Y109 3.83 13.14 13.58; F121 7.43 15.05 14.38; F122 9.30 11.96 14.39; N126 5.75 11.97 14.92; C127 4.84 11.08 15.65; C128 6.67 12.42 15.98; H129 4.01 10.72 15.03; H130 4.38 11.57 16.52; H131 5.35 10.18 16.05; H132 7.42 13.16 15.66; H133 7.22 11.59 16.43; H134 6.13 12.94 16.79"}, {"state": "HNMe₂", "formula": "C₂H₇N", "bonded_neighbours_Å": {"H1": "N2 1.01"}, "bader_charges_e": {"H1": 0.34, "N2": -1.03}}, {"state": "HF", "formula": "HF", "bonded_neighbours_Å": {"H1": "F2 0.92"}, "bader_charges_e": {"H1": 0.72, "F2": -0.72}}, {"state": "the surface without its Y atom and 3 F", "formula": "Y₄₇O₆₆F₉", "other_starts_relaxed_by_dft_lie_higher_by_eV": [0.17, 0.38, 0.61], "bonded_neighbours_Å": {"O85": "Y109 2.07, Y61 2.15, Y99 2.30", "O84": "Y110 2.07, Y59 2.15, Y100 2.30", "O86": "Y108 2.07, Y60 2.15, Y101 2.31", "F121": "Y109 2.23, Y100 2.24", "F122": "Y108 2.23, Y99 2.24", "F120": "Y110 2.23, Y101 2.24", "Y110": "O84 2.07, O117 2.23, O88 2.24, O92 2.28, F120 2.23", "Y108": "O86 2.07, O119 2.23, O89 2.23, O90 2.28, F122 2.23"}, "gap_eV": {"r²SCAN+rVV10": 3.64, "HSE06-D3(BJ)": 4.48}, "dipole_e_Å": 0.29, "positions_Å": "O84 9.35 14.15 12.23; O85 7.58 10.74 12.23; O86 5.52 13.98 12.23; Y108 4.05 13.18 13.46; Y110 9.39 15.81 13.46; F120 7.50 15.48 14.60; F121 9.66 11.68 14.60; F122 5.29 11.71 14.60"}, {"state": "YF₂(NMe₂)", "formula": "YC₂H₆NF₂", "bonded_neighbours_Å": {"Y1": "F2 2.01, F3 2.01, N4 2.13"}, "bader_charges_e": {"Y1": 2.22, "F2": -0.79, "F3": -0.79, "N4": -1.29}, "homo_lumo_gap_eV": {"r²SCAN+rVV10": 3.12, "HSE06-D3(BJ)": 3.66}, "positions_Å": "Y1 9.47 8.84 7.16; F2 10.60 7.47 6.23; F3 9.34 10.77 6.63; N4 8.32 8.20 8.84; C5 8.31 6.85 9.36; C6 7.46 9.07 9.62; H7 7.30 6.41 9.34; H8 8.65 6.80 10.41; H9 8.96 6.20 8.78; H10 7.77 9.12 10.67; H11 6.41 8.73 9.60; H12 7.48 10.09 9.22"}, {"state": "YF₃", "formula": "YF₃", "bonded_neighbours_Å": {"Y1": "F2 1.99, F4 1.99, F3 1.99"}, "bader_charges_e": {"Y1": 2.32, "F4": -0.77}}, {"state": "Ga(NMe₂)₃", "formula": "GaC₆H₁₈N₃", "bonded_neighbours_Å": {"Ga1": "N11 1.81, N20 1.81, N2 1.81"}, "bader_charges_e": {"Ga1": 1.65, "N20": -1.27}}, {"state": "GaF(NMe₂)₂", "formula": "GaC₄H₁₂N₂F", "bonded_neighbours_Å": {"Ga1": "F2 1.76, N3 1.79, N12 1.79"}, "bader_charges_e": {"Ga1": 1.75, "F2": -0.75, "N12": -1.28}}]}, "run_times": ["r²SCAN+rVV10 relaxation in our DFT code, with the learned potential PET-MAD choosing the steps, 10 runs (122 to 134 atoms): 54 to 165 s each on 16 vCPUs (AMD EPYC, AMD EPYC 9755, Intel Xeon).", "r²SCAN+rVV10 single point in our DFT code, with a search for lower electronic states, 10 runs (122 to 134 atoms): 121 to 283 s each on 16 vCPUs (AMD EPYC, AMD EPYC 9755, Intel Xeon).", "search for low forms with the learned potential PET-MAD and D3(BJ), 5 runs (122 to 134 atoms): 1,302 to 2,881 s each on 16 vCPUs (AMD EPYC, Intel Xeon).", "search for low forms with the learned potential PET-MAD and D3(BJ) (126 atoms): 2,419 s on 32 vCPUs (AMD EPYC).", "rev-vdW-DF2 single point in our DFT code, with a search for lower electronic states, 3 runs (122 to 134 atoms): 57 to 161 s each on 16 vCPUs (AMD EPYC, AMD EPYC 9755).", "RPBE single point in our DFT code, with a search for lower electronic states, 3 runs (122 to 134 atoms): 57 to 110 s each on 16 vCPUs (AMD EPYC, AMD EPYC 9755, Intel Xeon).", "HSE06-D3(BJ) single point in our DFT code, with a search for lower electronic states (126 atoms): 28 s on one H200.", "ωB97M-V single point in our DFT code, with a search for lower electronic states (126 atoms): 46 s on one H200.", "HSE06-D3(BJ) single point in our DFT code, with a search for lower electronic states, 2 runs (122 to 134 atoms): 22 to 25 s each on one H100.", "ωB97M-V single point in our DFT code, with a search for lower electronic states, 2 runs (122 to 134 atoms): 55 to 58 s each on one H100.", "search for a molecule's low forms with the learned potential OrbMol-v2, 6 runs (2 to 28 atoms): 13 to 105 s each on 8 vCPUs (AMD EPYC, Intel Xeon).", "r²SCAN+rVV10 relaxation of a molecule in our DFT code, with the learned potential OrbMol-v2 choosing the steps, 6 runs (2 to 28 atoms): 12 to 160 s each on 16 vCPUs (AMD EPYC, Intel Xeon).", "r²SCAN+rVV10 single point of a molecule in our DFT code, with a search for lower electronic states, 4 runs (2 to 12 atoms): 32 to 122 s each on 8 vCPUs (AMD EPYC, Intel Xeon).", "rev-vdW-DF2 single point of a molecule in our DFT code, with a search for lower electronic states, 4 runs (2 to 12 atoms): 18 to 67 s each on 8 vCPUs (AMD EPYC, Intel Xeon).", "RPBE single point of a molecule in our DFT code, with a search for lower electronic states, 4 runs (2 to 12 atoms): 9 to 47 s each on 8 vCPUs (AMD EPYC, Intel Xeon).", "HSE06-D3(BJ) single point of a molecule in our DFT code, with a search for lower electronic states, 3 runs (2 to 10 atoms): 19 to 29 s each on 8 vCPUs (AMD EPYC).", "ωB97M-V single point of a molecule in our DFT code, with a search for lower electronic states, 3 runs (2 to 10 atoms): 66 to 103 s each on 8 vCPUs (AMD EPYC).", "HSE06-D3(BJ) single point of a molecule in our DFT code, with a search for lower electronic states (12 atoms): 10 s on one H100.", "ωB97M-V single point of a molecule in our DFT code, with a search for lower electronic states (12 atoms): 17 s on one H100.", "r²SCAN+rVV10 single point of a molecule in our DFT code, with a search for lower electronic states, 2 runs (20 to 28 atoms): 36 to 44 s each on 16 vCPUs (AMD EPYC).", "rev-vdW-DF2 single point of a molecule in our DFT code, with a search for lower electronic states, 2 runs (20 to 28 atoms): 24 s each on 16 vCPUs (AMD EPYC).", "RPBE single point of a molecule in our DFT code, with a search for lower electronic states, 2 runs (20 to 28 atoms): 15 to 16 s each on 16 vCPUs (AMD EPYC).", "HSE06-D3(BJ) single point of a molecule in our DFT code, with a search for lower electronic states, 2 runs (20 to 28 atoms): 13 to 15 s each on one H200.", "ωB97M-V single point of a molecule in our DFT code, with a search for lower electronic states, 2 runs (20 to 28 atoms): 17 to 29 s each on one H200."]}